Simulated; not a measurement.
{"formula": "NdAl3(BO3)4", "space_group": "R32", "property": "relaxed structure and formation energy", "method": {"name": "r²SCAN", "program": "our DFT code", "known_error": "On compounds of trivalent lanthanides with 4f in the core in our tests, it missed measured volumes by 1.5% and five formation enthalpies by 0.1 eV per atom on average. Its competing phases and elements may have used any of our builds. Put on one zero, their energies agreed within 0.13 meV per atom in nine of ten, but about one magnetic run in fifty ended in another state."}, "notes": ["A learned potential took the relaxation's first steps, and DFT finished it. No distortion of lower symmetry was looked for, except any that an order of spins or orbitals brings, so the crystal may be unstable against one.", "The hull is built from a list of measured and predicted phases of these elements, in the same method. Most of those were relaxed by a learned potential and then loosely by DFT, which in a few left the potential's cell as it was.", "A label such as B1 counts that element's sites, in the structure's order.", "Nd is calculated as trivalent, with its 4f electrons held in the core, so their moment and levels are left out. Its PAW file is pslibrary's, regenerated with an added f projector that was set by agreement with VASP.", "Holding 4f in the core leaves false steps in formation energy from one lanthanide to the next. In our tests against measurement, and relative to La₂O₃, the sesquioxides in plain r²SCAN are bound too weakly by 0.4 eV for each Pr, 0.25 for Nd and 0.1 for Sm, and too strongly by up to 0.1 for Tb to Er and 0.2 for Tm. Gd's and Lu's, with 4f in the valence, are 0.15 and 0.2 too weak on that scale. The steps are smaller in alloys. The energy above the hull mostly cancels these steps. A frozen 4f shell overstates the lanthanides' contraction. In our r²SCAN tests against measured cells, insulators' volumes were typically 2% too large with Pr or Nd and 1 to 2% too small with Dy to Tm, against 0.5% too large with Y, La or Lu.", "The gap in r²SCAN is usually too narrow, but the 4f levels that are left out, above all Pr's and Tb's, can really lie inside a wide gap, and make the real one narrower still."], "caution": "Some of these results are doubtful; see the notes after them.", "values": {"formation_energy_eV_per_atom": -3.064, "energy_above_hull_meV_per_atom": 0, "band_gap_eV": 5.93, "gap_is_direct": false, "least_direct_gap_eV": 6.01, "density_g_per_cm3": 4.15, "volume_Å3_per_atom": 9.2, "magnetic_order_without_4f_moments": "none", "dimensions_of_bonding": 3, "is_polar": false, "nearest_neighbours_Å": {"B–O": 1.36, "Al–O": 1.85, "Nd–O": 2.38}, "neighbours": {"Nd": "6 O at 2.38 Å [distorted NdO₆ trigonal prism; 6 more O at 3.08 Å]", "Al": "6 O (2 at 1.85, 2 at 1.93 and 2 at 1.95 Å) [AlO₆ octahedron, angles 78 to 96°]", "B1 and B2": "3 O at 1.36 to 1.39 Å", "O1 and O2": "1 B at 1.39 Å and 2 Al at 1.93 to 1.95 Å", "O3": "1 B at 1.36 Å, 1 Al at 1.85 Å (B–O–Al 137°) and 1 Nd at 2.38 Å"}, "shortest_distances_of_other_pairs_Å": {"Al–Al": 3.02, "Nd–Al": 3.67}, "lowest_mixture_of_other_formulas": [{"formula": "NdB3O6", "space_group": "Pnma", "share_of_atoms": 0.5, "formation_energy_eV_per_atom": -2.97, "structure_is_from": "the Materials Project"}, {"formula": "Al8O5(BO4)(BO3)3", "space_group": "C2/m", "share_of_atoms": 0.25, "formation_energy_eV_per_atom": -3.087}, {"formula": "Al5O6(BO3)", "space_group": "Cmc2_1", "share_of_atoms": 0.25, "formation_energy_eV_per_atom": -3.2, "structure_is_from": "the Materials Project"}], "energy_above_that_mixture_meV_per_atom": -7}, "measured": ["Measured: density 4.15 g/cm³ (huntite, from lattice constants)."], "structure": {"cell": {"a": 9.34, "c": 7.308}, "sites": [["Nd", "3a", 0, 0, 0], ["Al", "9d", 0.4437, 0, 0], ["B", "3b", 0, 0, 0.5], ["B", "9e", 0.5588, 0, 0.5], ["O", "9e", 0.1487, 0, 0.5], ["O", "9e", 0.4101, 0, 0.5], ["O", "18f", 0.0339, 0.8133, 0.1927]], "relaxed_in": "r²SCAN", "before_relaxation": {"source": "a calculated one from the Materials Project", "space_group": "R32", "cell": {"a": 9.412, "c": 7.391}, "sites": [["Nd", "3a", 0, 0, 0], ["Al", "9d", 0.4444, 0, 0], ["B", "3b", 0, 0, 0.5], ["B", "9e", 0.5582, 0, 0.5], ["O", "9e", 0.1486, 0, 0.5], ["O", "9e", 0.4095, 0, 0.5], ["O", "18f", 0.0331, 0.8135, 0.1926]]}}, "notes_on_the_results": {"notes": ["Through its 6 O, Nd shares corners with 6 Al and 6 B. Through its 6 O, Al shares edges with 2 Al, and corners with 2 Nd and 6 B. Through its 3 O, B1 shares corners with 6 Al. Through its 3 O, B2 shares corners with 2 Nd and 4 Al.", "The formation energy is relative to double hcp Nd, fcc Al, α-rhombohedral B and O₂ molecules.", "The NdB₃O₆ in the mixture lies 11 meV per atom below a measured form, which is in space group C2/c (COD 7209453).", "Another structure of this formula, one from the Materials Project in space group C2/c, lies 2 meV per atom below the crystal, which counts as a tie, and has nearly the same volume.", "The relaxed crystal is itself among the listed phases, one from the Materials Project, and the Materials Project or the COD lists a sample in its space group.", "No moments survive from a start with parallel spins.", "The band gap is indirect, from Γ to a point near k = (0.04, 0, 0.53). The least direct gap lies at a point near k = (0, 0.02, 0.51). Here k is in the reciprocal axes of the conventional cell."]}, "run_times": {"relaxation_and_ground_state": ["The learned potential PET-OMat, first guess at the structure, which DFT may not use (20 atoms): 9 s on 4 vCPUs (AMD EPYC).", "Our DFT code, r²SCAN single point, 2 runs (20 atoms): 10 s (4×4×4 k-mesh, spin-polarised) and 20 s (208 k-points) on 4 vCPUs (AMD EPYC).", "Our DFT code, r²SCAN relaxation (20 atoms, 4×4×4 k-mesh, 6 steps): 16 s on 4 vCPUs (Intel Xeon 6975P-C).", "Our DFT code, r²SCAN single point with band energies, 2 runs (20 atoms, 4×4×4 k-mesh): 14 s (bands at 24 k-points) and 19 s (bands at 63 k-points) on 4 vCPUs.", "Our DFT code, r²SCAN single point with band energies (20 atoms, 4×4×4 k-mesh, bands at 23 k-points): 3 s on one H100 GPU.", "Together these used 5.9 vCPU-minutes and 3 s of an H100."]}}